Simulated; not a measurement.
{"step": "Rh(acac)(cod)* → Rh(acac)* + cod*", "covered_by": "H*, 16 in the cell, or 10.2 a nm²", "abbreviations": {"acac": "acetylacetonate, C5H7O2", "cod": "1,5-cyclooctadiene, C8H12"}, "face": "Rh(111)", "about": "Part of a network of reactions for the thermal atomic layer deposition of Rh on itself. The slab was cut from the crystal at rev-vdW-DF2's lattice (a = 3.811 Å), and is 6.6 Å thick, with its lowest 50% of atoms held. In rev-vdW-DF2's tests of this slab with Cl, CO and an adatom, a finer k-mesh than the energies' moved an energy of adsorption by up to 0.01 eV (0.6%), a wider cell (where the site was the same) by 0.04 eV (2.1%), and more held layers by 0.06 eV (3.0%), where the percentages are of those energies' mean size. The clean slab has no moment in rev-vdW-DF2, but r²SCAN+rVV10 has a magnetic state that is 3 meV an atom lower, which isn't used.", "method": "Plane-wave PAW DFT in our DFT code. rev-vdW-DF2 made the structures and vibrations, from starts that learned potentials proposed, and r²SCAN+rVV10, optB88-vdW and RPBE are single points on those structures. optB88-vdW is close kin to rev-vdW-DF2, so their agreement shows little. RPBE has no dispersion, so it binds large fragments too weakly, to the slab and to each other. A star marks what is adsorbed. Energies are electronic, with no zero-point energy unless they say so. PET-MAD ran with D3 dispersion. The slab is Rh100, with its lowest 50 atoms held, in a cell of 1.57 nm² by 27.5 Å, with a dipole correction. Its k-mesh is 2×2 shifted for structures and 3×3 for energies, which are extrapolated from a Gaussian smearing of 0.2 eV. Each energy had a search for lower electronic states. rev-vdW-DF2's also tested for a magnet, and the other methods have spin only where it found one. In a bond or a structure the slab's atoms are marked (s) and the layer's (l), and z is from the slab's highest atom under the layer alone. Atoms count as bonded within 1.22 times the sum of their covalent radii plus 0.1 Å, and hollows of different stacking aren't told apart. Wavenumbers are with the slab held still, so by the reduced mass the stretch of a bond to one of its atoms is too low, by up to about half where that atom is much the lighter. The layer is held still too, so the stretch of a heavy atom's bond to one of its light atoms can be several times too low. The layer's copies are spectators, and whatever the equation names is added to them. Every structure has that same count, which stay whole on the slab but are arranged anew, and its energy is taken against the layer alone, as its own search arranged it, which needn't be the lowest way. What is added can squeeze the spectators into the rest of a small cell, which can cost more than on a wide face at this coverage. Only a metal atom that is added, bare or in a complex, may bond to spectators, and not if one of its ligands is their like. Any other bond to one counts as another species, and so as another step. Whether such a layer would form, or last at a process's temperature, isn't tested here. Each reactant and product is at its lowest found, in a cell of its own with the whole layer. But Rh(acac)(cod)* was sought by landing the free molecule, so a lower form may lie behind a barrier. A path may pass through such a form, and the values still count from the given one.", "the_layer_alone_in_rev-vdW-DF2": {"copies_by_their_bonds": {"H to 3 Rh": 16}}, "search": "The learned potential PET-MAD began 64 scans, and refined the lowest. DFT tried 1 of its lowest paths, and a lower one may exist. Moves between sites, of the spectators too, are taken to be faster than the step.", "known_errors": ["Against 15 barriers of small molecules on Ru, Rh, Ir and NiAl, derived from measurements (three are those of functionals that match molecular beams, one of them RPBE), the mean absolute error was 0.41 eV (46% of the mean size) in rev-vdW-DF2, 0.50 (55%) in r²SCAN+rVV10, 0.35 (39%) in optB88-vdW and 0.16 (18%) in RPBE. On average rev-vdW-DF2 put the 7 from the gas 0.56 eV (77%) too low, the 5 splittings on the surface 0.29 eV (31%) too low and the 3 recombinations 0.28 eV (22%) too high. In rev-vdW-DF2, 29 differences between them of over 0.2 eV (0.87 on average) were 58% off, and 86% had the right sign. So rev-vdW-DF2 missed our pass mark (0.2 eV and 25%, with differences under 50% off and 85% right in sign). RPBE met it. Trends between faces are barely tested. No measured case had a halogen, a precursor or a large ligand, or was on Mo or a silicide.", "In all 26 whole reactions that were checked against tabulated enthalpies (of metal halides, carbonyls and RuO₄), all four methods put the way from the gaseous precursor to the film too far uphill, by a mean 1.6 to 1.9 eV a molecule (47% to 57% of the mean size). Their spread doesn't show this error, and how it's shared among the steps is unknown.", "That check is of clean faces. Among spectators only two values were checked, water's binding among O on Ru and CO's barrier to burning among O on Rh (with 0.44 of a layer, against the measured 0.5), and the mean absolute error was 0.18 eV (20% of the mean size) in rev-vdW-DF2, 0.33 (37%) in r²SCAN+rVV10, 0.18 (21%) in optB88-vdW and 0.27 (30%) in RPBE. These are too few for a pass.", "A lower arrangement may exist. A fragment that is no step's reactant has seldom had such a start.", "Of 161 random states and tops on covered faces, a search twice as long from another seed found one lower by over 0.1 eV for 29 (18%), by 1.12 eV at most, and only a higher one for 25. It found one for 1 of the 2 that had none.", "In 14 random cases with no spin in the narrower cells, VASP's r²SCAN+rVV10 gave the saddles' heights over their two ends within 0.008 eV of this program's on average (1.0% of their mean size), and 0.04 eV at worst."], "outcome": "On the lowest proposed path DFT couldn't converge this step's saddle, so the barrier is only an estimate, which may be too high or too low. The top is no stationary point: DFT relaxed it with its reacting coordinates held where PET-MAD's path was highest, and with springs on any other bond within the adsorbate that was about to part. Its distances from the slab were held too, as a first relaxation slid away from that point or was otherwise unsound. ", "entrance": "PET-MAD pressed the molecule through the layer onto the slab and lifted it off in several ways, and DFT relaxed only the highest point of the lowest one or two, with the height of its centre held and springs that keep its bonds from stretching far, which can raise it. A point whose layer then moved by over 0.8 Å is passed over, so the easiest way in may be lower. It lay 3.0 Å from the slab, and at -0.93 eV against the free molecule in rev-vdW-DF2. So no clear barrier over the gas was seen, but the potential may hide one further in.", "in_rev-vdW-DF2": {"apart": {"Rh(acac)(cod)*": "Rh to 2 Rh; C to 1 Rh (×3); O to 1 Rh (×2)"}, "at_the_top": {"bonds_to_the_slab_Å": {"Rh1–Rh(s)": [2.37, 2.6, 2.74], "C8–Rh(s)": [2.24]}, "own_bonds_Å": {"C2–C6": 1.5, "Rh1–O7": 2.09, "C6–O7": 1.27, "C6–C8": 1.47, "C8–C10": 1.45, "C10–C11": 1.5, "Rh1–O15": 2.09, "C10–O15": 1.27, "C16–C18": 1.35, "C18–C20": 1.51, "C20–C23": 1.53, "C23–C26": 1.49, "C26–C28": 1.34, "C28–C30": 1.5, "C16–C33": 1.49, "C30–C33": 1.53}, "bader_charge_e": 0.19, "bader_charges_e": {"Rh1": 0.5, "C2": -0.0, "C6": 0.78, "O7": -1.06, "C8": -0.11, "C10": 0.79, "C11": 0.01, "O15": -1.07, "C16": -0.05, "C18": -0.08, "C20": 0.05, "C23": 0.03, "C26": -0.04, "C28": -0.06, "C30": 0.06, "C33": 0.04}, "work_function_eV": {"the_layer_alone": 5.46, "with_it": 4.34}, "wavenumbers_cm-1": "22i 40 44 52 58 61 72 80 88 113 120 131 159 167 174 180 187 226 233 237 239 246 268 274 306 332 385 430 446 485 507 556 589 619 648 653 701 706 774 811 819 829 879 891 894 916 944 968 974 980 984 988 990 998 1005 1058 1092 1136 1145 1168 1194 1202 1226 1248 1257 1299 1305 1331 1334 1338 1348 1353 1360 1374 1388 1394 1400 1401 1412 1419 1427 1450 1464 1483 1622 1645 2756 2873 2888 2899 2902 2912 2923 2939 2952 2958 2972 2987 2991 2999 3018 3023 3039 3041 3045", "to_the_nearest_spectators_Å": ["H17–H(l) 2.15", "H24–H(l) 2.21", "H4–H(l) 2.34"]}}, "notes": ["The clean face's top is no saddle.", "In RPBE the reactant lies above the free molecule at this structure, so barriers and rates from that state mean little there."], "run_times": ["a search for a fragment's layers with the learned potential PET-MAD (137 atoms): 1,607 s on 16 vCPUs (AMD EPYC).", "anneals by molecular dynamics, and relaxations with a learned potential, and not DFT (116 atoms): 69 s on one shared H100.", "relaxations with a learned potential, and not DFT (116 atoms): 1 s on one shared H100.", "rev-vdW-DF2 relaxation of a slab in our DFT code, 4 runs (116 atoms): 57 to 90 s each on 16 vCPUs (AMD EPYC).", "rev-vdW-DF2 single point on a slab in our DFT code, with a search for lower electronic states, 4 runs (116 to 151 atoms): 74 to 1,233 s each on 16 vCPUs (AMD EPYC).", "a search for a fragment's poses with the learned potential PET-MAD (135 atoms): 2,110 s on 16 vCPUs (AMD EPYC).", "a search for a step's saddles with the learned potential PET-MAD, 2 runs (135 to 151 atoms): 7,950 to 9,649 s each on 16 vCPUs (AMD EPYC, Intel Xeon).", "a search for a fragment's poses among spectators with the learned potential PET-MAD (151 atoms): 1,781 s on 16 vCPUs (Intel Xeon).", "rev-vdW-DF2 search for a saddle and its ends in our DFT code, with the learned potential PET-MAD choosing the steps (151 atoms): 6,044 s on 16 vCPUs (Intel Xeon).", "r²SCAN+rVV10 single point on a slab in our DFT code, with a search for lower electronic states, 2 runs (116 to 151 atoms): 533 to 729 s each on 16 vCPUs (AMD EPYC, Intel Xeon).", "optB88-vdW single point on a slab in our DFT code, with a search for lower electronic states, 2 runs (116 to 151 atoms): 119 to 145 s each on 16 vCPUs (AMD EPYC).", "RPBE single point on a slab in our DFT code, with a search for lower electronic states, 2 runs (116 to 151 atoms): 121 to 157 s each on 16 vCPUs (AMD EPYC).", "rev-vdW-DF2 relaxation of a held top in our DFT code, with the learned potential PET-MAD choosing the steps (151 atoms): 191 s on 16 vCPUs (AMD EPYC).", "rev-vdW-DF2 force constants of an adsorbate by finite differences in our DFT code, 6 runs (151 atoms): 1,954 to 5,339 s each on 16 vCPUs (AMD EPYC, Intel Xeon)."]}